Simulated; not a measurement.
{"formula": "AgAu14Bi", "space_group": "P4/mmm", "property": "Bader charges", "method": {"name": "r²SCAN, with Bader's analysis of the density", "program": "our DFT code", "known_error": "In our tests on over 100 crystals, our DFT code's and VASP's mean charges of an element differed by 0.01 e in the median, and by about 0.3 e at most, in perchlorates, where our DFT code's match a calculation with all the electrons."}, "notes": ["Sites are numbered by element in the order of the structure's list, and are given only where an element's atoms differ by 0.05 e or more.", "A Bader charge is not an oxidation state: in a salt it's usually smaller, and in an alloy it also counts how the atoms share the space.", "Our own script averages the atoms' charges, and gives any maximum of the density on a bond between two like atoms of a non-metal or metalloid to those atoms.", "Electrons between the atoms, as in an electride, count as an atom's unless the density has a maximum there.", "The values leave out spin–orbit coupling."], "values": {"mean_charges_e": {"Ag": 0.3, "Au": -0.08, "Bi": 0.8}, "charges_of_unlike_sites_e": {"Au1": 0.0, "Au2": 0.0, "Au3": -0.01, "Au4": -0.18, "Au5": -0.09}, "mean_basin_volumes_Å3": {"Ag": 15.8, "Au": 18.4, "Bi": 19.1}}, "structure": {"cell": {"a": 5.951, "c": 8.244}, "sites": [["Ag", "1a", 0, 0, 0], ["Au", "1b", 0, 0, 0.5], ["Au", "1d", 0.5, 0.5, 0.5], ["Au", "2e", 0, 0.5, 0.5], ["Au", "2f", 0, 0.5, 0], ["Au", "8r", 0.2445, 0.2445, 0.2567], ["Bi", "1c", 0.5, 0.5, 0]], "relaxed_in": "r²SCAN", "starting_structure": "a calculated one from the Alexandria database"}, "ground_state": {"method": "r²SCAN", "program": "our DFT code", "energy_above_hull_meV_per_atom": 44, "magnetic_order": "none"}, "run_times": {"this_property": ["Our DFT code, r²SCAN single point with Bader charges (16 atoms, 720 k-points): 52 s on 16 vCPUs (Intel Xeon)."]}}